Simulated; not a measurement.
{"material": "amorphous Hf₅₀Zr₃₆Mg₁₄ oxide", "family": "amorphous high-κ oxides", "design": {"base": "Hf", "second": "Mg", "second_percent": 14, "third": "Zr", "third_percent": 36, "fourth": null, "fourth_percent": 0, "nitrogen": 0}, "nominal_atomic_percent": {"Hf": 17.48, "Mg": 4.9, "O": 65.03, "Zr": 12.59}, "method": "One cell of this glass, which learned potentials quenched from the melt and DFT then relaxed. One cell's values scatter about the glass's. Springs kept the hot anions from pairing. So fast a quench leaves more disorder than a real glass has, and the composition may really crystallise or unmix. VASP then calculated the cells in r²SCAN+rVV10 at one k-point, without spin. A cell counts as relaxed if no force is over 0.15 eV/Å. A learned potential proposes how the ions follow a strain or a field, and directions in which it slides are pinned. That can leave one cell's modulus a fifth too high. The moduli are Voigt's averages, an upper bound. Neighbours are counted within 1.32 times the cation's usual distance to its three nearest anions, and their means are over the cations. The mean bond length averages each kind of bond's median. The formation energy is from the elements' crystals and molecules, whose runs had their own cutoff and k-meshes, with no correction. The electrons' responses are plain r²SCAN's. The spectrum is of independent electrons on a finer mesh, with the empty bands raised by HSE06's shift. Tauc's line is fitted where α is 30,000 to 200,000 per cm, and no gap is given where it ends well below the cells' lowest transitions. The index is at 633 nm, from ε∞ in a finite field, with that spectrum's dispersion.", "check_against_measurements": {"summary": "Against measurements on dense films and bulk glasses of oxides and oxynitrides, this method's mean error, and its root-mean-square error in a change, were: density 1% low and 5% (45 cases); Young's modulus 18% low and 21% (29 cases); index 1% high and 3% (34 cases); dielectric constant κ 3% low and 37% (76 cases); Tauc gap 13% low and 23% (31 cases, and 1 with no value). Over amorphous materials of all sorts, they were 1% high and 2% for 50 bond lengths, and 1% high and 13% for 53 coordination numbers. No formation energy or thermal conductivity was compared.", "properties": {"density": {"bar": "met", "least_change_taken_as_resolved": "12%"}, "Young's modulus": {"bar": "missed, with an error in a change of 21% (23% among films), against a bar of 11% and 64% for predicting no change", "least_change_taken_as_resolved": "26%"}, "refractive index": {"bar": "missed, with an error in a change of 4.1% among films, against a bar of 3.5% and 19% for predicting no change", "least_change_taken_as_resolved": "7%"}, "dielectric constant κ": {"bar": "missed, with an error in a change of 37% (45% among films), against a bar of 15% and 90% for predicting no change", "least_change_taken_as_resolved": "57%"}, "Tauc gap": {"bar": "missed, with an error in a change of 23%, against a bar of 9% and 39% for predicting no change", "least_change_taken_as_resolved": "26%"}, "mean bond length": {"bar": "missed, with an error in a change of 2.7% among films, against a bar of 2% and 22% for predicting no change", "least_change_taken_as_resolved": "4%"}, "mean coordination number": {"bar": "missed, with an error in a change of 13% (15% among films), against a bar of 10% and 69% for predicting no change", "least_change_taken_as_resolved": "17%"}}}, "known_limit": "In the comparison with measurements, five of nine films with much La or Zr had a calculated κ of 1.6 to 1.8 times the measured one, though two of LaLuO₃ had a third too little. So a rise in κ that comes from adding either may not be real.", "atoms_in_the_cell": {"Hf": 18, "Mg": 5, "O": 67, "Zr": 13}, "density_g_per_cm3": 7.365, "youngs_modulus_gpa": 135.832, "mean_coordination": 6.222, "mean_bond_length_angstrom": 2.113, "formation_energy_ev_per_atom": -3.622, "bulk_modulus_gpa": 132.55, "shear_modulus_gpa": 51.095, "failures": [], "structure_from_the_learned_potential": {"cubic_cell_side_angstrom": 10.828, "positions_angstrom": {"Hf": [[4.753, 9.683, 10.069], [6.036, 3.375, 8.821], [7.353, 7.3, 3.859], [1.66, 5.288, 5.962], [3.787, 0.773, 7.707], [2.311, 6.746, 0.565], [8.465, 1.481, 6.912], [4.362, 1.488, 4.778], [1.015, 1.675, 6.476], [9.382, 1.845, 9.83], [2.169, 9.352, 5.172], [4.457, 1.975, 0.537], [3.266, 4.228, 2.623], [8.323, 9.323, 9.44], [1.098, 9.103, 8.175], [8.334, 7.016, 0.865], [0.221, 9.738, 0.704], [7.083, 3.629, 1.695]], "Mg": [[9.864, 3.277, 4.152], [1.711, 1.175, 10.03], [9.861, 4.114, 7.199], [9.198, 1.209, 2.019], [7.13, 1.081, 4.027]], "O": [[10.8, 10.61, 2.49], [8.637, 3.394, 5.812], [5.079, 3.286, 2.081], [2.803, 5.109, 4.386], [9.752, 5.651, 0.298], [5.294, 2.052, 7.579], [2.546, 2.83, 1.195], [0.033, 2.412, 2.584], [6.732, 9.775, 10.387], [3.518, 6.065, 9.82], [9.118, 7.355, 2.72], [0.588, 10.391, 9.583], [3.126, 5.211, 7.401], [10.049, 4.854, 2.945], [8.664, 8.605, 4.903], [9.006, 5.857, 7.819], [7.663, 8.539, 7.501], [0.691, 8.513, 4.058], [7.772, 7.237, 9.774], [4.173, 10.475, 5.841], [6.353, 2.514, 0.004], [5.344, 7.756, 9.31], [10.304, 2.202, 7.821], [0.606, 3.56, 5.647], [6.006, 5.322, 9.407], [3.066, 2.3, 3.543], [2.243, 7.744, 6.588], [7.679, 6.406, 5.699], [1.518, 5.429, 2.067], [1.887, 10.686, 7.101], [5.29, 7.449, 6.819], [7.18, 0.303, 5.905], [4.015, 8.248, 0.691], [4.143, 3.348, 9.815], [5.947, 8.62, 4.34], [8.69, 0.251, 8.468], [8.464, 10.761, 3.319], [2.084, 2.259, 8.368], [5.402, 0.327, 3.489], [8.882, 3.029, 0.677], [6.525, 7.775, 1.828], [1.396, 0.358, 4.587], [3.121, 9.051, 8.769], [4.792, 10.827, 1.055], [3.992, 5.763, 1.504], [5.356, 10.224, 8.08], [1.25, 5.069, 10.476], [8.046, 2.631, 3.156], [1.891, 0.169, 0.928], [3.29, 9.181, 3.525], [9.374, 0.281, 0.258], [9.949, 1.051, 5.545], [7.046, 5.423, 0.877], [5.9, 2.685, 4.871], [10.088, 8.094, 8.384], [0.31, 2.549, 10.452], [6.285, 4.647, 7.106], [3.015, 2.022, 6.156], [0.932, 7.925, 1.493], [9.503, 8.524, 0.128], [10.794, 9.245, 6.334], [10.809, 6.31, 5.333], [3.717, 0.709, 9.763], [7.993, 2.824, 8.546], [1.295, 7.52, 9.651], [0.629, 5.035, 7.965], [6.816, 5.304, 3.491]], "Zr": [[5.365, 6.52, 0.155], [0.008, 4.013, 1.127], [9.464, 7.584, 6.442], [0.169, 6.699, 3.17], [10.512, 6.28, 9.329], [2.452, 4.181, 9.045], [6.059, 9.452, 6.357], [3.706, 7.213, 8.057], [6.956, 4.339, 5.259], [4.97, 9.376, 2.563], [6.868, 6.53, 7.962], [1.59, 1.175, 2.604], [10.007, 10.112, 4.37]]}}, "structure_relaxed_by_dft": {"cubic_cell_side_angstrom": 10.803, "positions_angstrom": {"Hf": [[4.756, 9.657, 10.039], [6.001, 3.362, 8.781], [7.325, 7.293, 3.849], [1.672, 5.31, 5.968], [3.768, 0.764, 7.692], [2.314, 6.731, 0.58], [8.421, 1.49, 6.892], [4.372, 1.494, 4.793], [1.003, 1.677, 6.462], [9.372, 1.831, 9.785], [2.146, 9.346, 5.175], [4.451, 1.975, 0.536], [3.26, 4.21, 2.621], [8.328, 9.306, 9.413], [1.089, 9.082, 8.161], [8.303, 7.021, 0.876], [0.238, 9.709, 0.7], [7.074, 3.625, 1.681]], "Mg": [[9.85, 3.249, 4.145], [1.715, 1.174, 10.015], [9.868, 4.124, 7.154], [9.182, 1.204, 2.0], [7.111, 1.077, 3.996]], "O": [[10.782, 10.569, 2.478], [8.618, 3.388, 5.801], [5.077, 3.282, 2.073], [2.792, 5.104, 4.383], [9.722, 5.649, 0.332], [5.29, 2.03, 7.509], [2.545, 2.821, 1.188], [0.054, 2.397, 2.577], [6.734, 9.741, 10.37], [3.498, 6.046, 9.799], [9.095, 7.334, 2.733], [0.583, 10.387, 9.55], [3.138, 5.168, 7.39], [10.024, 4.827, 2.956], [8.613, 8.604, 4.91], [8.984, 5.84, 7.81], [7.644, 8.527, 7.493], [0.683, 8.494, 4.053], [7.765, 7.217, 9.753], [4.158, 10.439, 5.836], [6.335, 2.512, 10.796], [5.336, 7.732, 9.286], [10.267, 2.212, 7.806], [0.604, 3.568, 5.657], [5.984, 5.3, 9.382], [3.076, 2.293, 3.539], [2.219, 7.687, 6.567], [7.654, 6.401, 5.689], [1.525, 5.398, 2.073], [1.88, 10.65, 7.077], [5.275, 7.429, 6.798], [7.151, 0.309, 5.872], [3.993, 8.227, 0.688], [4.124, 3.326, 9.777], [5.905, 8.599, 4.328], [8.677, 0.248, 8.432], [8.432, 10.719, 3.278], [2.073, 2.24, 8.34], [5.38, 0.336, 3.48], [8.865, 3.016, 0.659], [6.508, 7.751, 1.829], [1.376, 0.369, 4.59], [3.117, 9.025, 8.732], [4.796, 0.001, 1.046], [3.989, 5.736, 1.499], [5.35, 10.2, 8.068], [1.231, 5.068, 10.465], [8.049, 2.612, 3.135], [1.905, 0.154, 0.918], [3.251, 9.221, 3.505], [9.369, 0.264, 0.248], [9.909, 1.055, 5.523], [7.036, 5.407, 0.853], [5.902, 2.702, 4.84], [10.054, 8.085, 8.369], [0.327, 2.548, 10.419], [6.266, 4.632, 7.09], [2.994, 2.016, 6.136], [0.934, 7.896, 1.506], [9.505, 8.486, 0.125], [10.772, 9.225, 6.319], [10.772, 6.297, 5.33], [3.706, 0.704, 9.743], [7.948, 2.794, 8.534], [1.282, 7.523, 9.652], [0.639, 5.056, 7.954], [6.817, 5.301, 3.463]], "Zr": [[5.355, 6.492, 0.156], [0.004, 3.998, 1.126], [9.436, 7.563, 6.427], [0.174, 6.674, 3.175], [10.465, 6.279, 9.336], [2.423, 4.168, 9.037], [6.045, 9.429, 6.335], [3.7, 7.182, 8.035], [6.949, 4.347, 5.243], [4.949, 9.362, 2.553], [6.856, 6.513, 7.95], [1.606, 1.149, 2.606], [9.963, 10.088, 4.359]]}}, "run_times": ["melt and quench on the learned potential PET-MAD-S 1.6 (with VASP's single points, to correct its pressure), 6 runs (97 to 103 atoms): 5,997 to 11,158 s each on 4 vCPUs (AMD EPYC).", "r²SCAN+rVV10 relaxation in VASP, 6 runs (97 to 103 atoms): 343 to 648 s each on 16 vCPUs (AMD EPYC).", "r²SCAN response to a field in VASP, 4 runs (103 atoms): 1,834 to 3,038 s each on 16 vCPUs (AMD EPYC).", "r²SCAN+rVV10 force constants in VASP, 4 runs (103 atoms): 743 to 3,502 s each on 16 vCPUs (AMD EPYC).", "r²SCAN+rVV10 elastic constants in VASP, 6 runs (97 to 103 atoms): 1,014 to 1,824 s each on 16 vCPUs (AMD EPYC).", "HSE06 levels in VASP, 4 runs (103 atoms): 287 to 367 s each on 16 vCPUs (AMD EPYC).", "r²SCAN optical spectrum in VASP, 4 runs (103 atoms): 700 to 1,117 s each on 16 vCPUs (AMD EPYC)."]}